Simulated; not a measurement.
{"formula": "Sr2CoO4", "space_group": "Pmmn", "property": "relaxed structure and formation energy", "method": {"name": "r²SCAN+U (U = 2.3 eV on Co)", "program": "dft", "known_error": "On oxides and halides with a U in our tests, it missed measured formation enthalpies by 0.03 eV per atom and volumes by 1% on average. Its competing phases and elements may have used any of our builds. Put on one zero, their energies agreed within 0.13 meV per atom in nine of ten, but about one magnetic run in fifty ended in another state."}, "notes": ["A learned potential took the relaxation's first steps, and DFT finished it. No distortion of lower symmetry was looked for, except any that an order of spins or orbitals brings, so the crystal may be unstable against one.", "The hull is built from a list of measured and predicted phases of these elements, in the same method. Most of those were relaxed by a learned potential and then loosely by DFT, which in a few left the potential's cell as it was.", "The energies of the metals with a U, and of O₂, F₂ and Cl₂, each have a shift that is fitted to measured formation enthalpies.", "The states at the Fermi level are averaged over about 0.1 eV.", "A label such as Sr1 counts that element's sites, in the structure's order.", "The formation energy is relative to fcc Sr (ferromagnetic in r²SCAN, unlike the real metal; the moments lower that metal by about 8 meV per Sr atom), Co's fitted energy and O₂'s fitted energy.", "r²SCAN+U can choose the wrong magnetic order, or give one to a crystal that really has none."], "caution": "Some of these results are doubtful; see the notes after them.", "structure": {"origin_choice": 2, "cell": {"a": 3.905, "b": 12.344, "c": 7.621}, "sites": [["Sr", "4e", 0.25, 0.6088, 0.1206], ["Sr", "4e", 0.25, 0.6082, 0.6289], ["Co", "2a", 0.25, 0.25, 0.1257], ["Co", "2a", 0.25, 0.25, 0.6249], ["O", "2a", 0.25, 0.25, 0.3597], ["O", "2a", 0.25, 0.25, 0.8912], ["O", "2b", 0.25, 0.75, 0.3757], ["O", "2b", 0.25, 0.75, 0.8739], ["O", "4e", 0.25, 0.09, 0.1265], ["O", "4e", 0.25, 0.0974, 0.6242]], "relaxed_in": "r²SCAN+U (U = 2.3 eV on Co)", "before_relaxation": {"source": "a calculated one from the Materials Project", "space_group": "Pmmn", "origin_choice": 2, "cell": {"a": 3.922, "b": 12.42, "c": 7.775}, "sites": [["Sr", "4e", 0.25, 0.6092, 0.1206], ["Sr", "4e", 0.25, 0.6089, 0.6294], ["Co", "2a", 0.25, 0.25, 0.1252], ["Co", "2a", 0.25, 0.25, 0.6247], ["O", "2a", 0.25, 0.25, 0.3591], ["O", "2a", 0.25, 0.25, 0.8915], ["O", "2b", 0.25, 0.75, 0.3751], ["O", "2b", 0.25, 0.75, 0.8744], ["O", "4e", 0.25, 0.0901, 0.1259], ["O", "4e", 0.25, 0.0977, 0.624]]}}, "values": {"formation_energy_eV_per_atom": -2.274, "energy_above_hull_meV_per_atom": 6, "band_gap_eV": 0.0, "states_at_fermi_level_per_eV_per_atom": 0.05, "unenhanced_sommerfeld_coefficient_mJ_per_K2_per_mol_of_atoms": 0.11, "density_g_per_cm3": 5.39, "volume_Å3_per_atom": 13.12, "magnetic_order": "ferromagnetic", "kind_of_order_is_decided_in_this_method": false, "net_moment_μB_per_formula_unit": 3.0, "dimensions_of_bonding": 3, "is_polar": false, "nearest_neighbours_Å": {"Co–O": 1.78, "Sr–O": 2.45}, "neighbours": {"Sr1 and Sr2": "9 O at 2.45 to 2.76 Å", "Co1": "6 O at 1.78 to 1.98 Å [CoO₆ octahedron, uneven bonds]", "Co2": "6 O at 1.88 to 2.03 Å [CoO₆ octahedron]", "O1 and O2": "2 Co (1 at 1.78 to 1.79 and 1 at 2.02 to 2.03 Å) (180° apart) and 4 Sr at 2.62 Å", "O3 and O4": "2 Co at 1.95 Å (180° apart) and 4 Sr at 2.56 to 2.61 Å", "O5 and O6": "1 Co at 1.88 to 1.98 Å and 5 Sr at 2.45 to 2.76 Å"}, "shortest_distances_of_other_pairs_Å": {"Sr–Co": 3.22, "Sr–Sr": 3.49, "Co–Co": 3.8}, "lowest_mixture_of_other_formulas": [{"formula": "Sr6Co5O15", "space_group": "R3", "share_of_atoms": 0.743, "formation_energy_eV_per_atom": -2.112, "structure_is_from": "the Materials Project"}, {"formula": "SrO", "space_group": "Fm-3m", "share_of_atoms": 0.171, "formation_energy_eV_per_atom": -3.05, "structure_is_from": "the Materials Project"}, {"formula": "SrO2", "space_group": "C2/c", "share_of_atoms": 0.086, "formation_energy_eV_per_atom": -2.196, "structure_is_from": "OQMD"}], "energy_above_that_mixture_meV_per_atom": 6}, "notes_on_the_results": {"notes": ["Through its 9 O, each Sr shares faces with 5 Sr and 4 Co, edges with 4 Sr, and corners with 8 Sr and 1 Co. Through its 6 O, each Co shares faces with 8 Sr, and corners with 2 Sr and 4 Co (Co–O–Co 180°).", "Another structure of this formula, one from the Materials Project in space group C2/m, lies 5 meV per atom below the crystal. That structure has a formation energy of −2.280 eV per atom and 13.1 Å³ per atom, and is listed with 28 atoms in its primitive cell. On its own mesh of k-points, that structure's gap is 0.8 eV in r²SCAN+U (a full calculation may find another magnetic order, and a gap that differs by about 1 eV).", "The SrO₂ in the mixture lies 9 meV per atom below a measured form, which is in space group I4/mmm (COD 1010114).", "Another structure of this formula, one from the Materials Project in space group I4/mmm, lies 6 meV per atom above the crystal.", "The magnetic order is undecided, since the lowest states are too close to rank with confidence.", "Occupations of the d shells' natural orbitals, out of 1 for each spin, with U = 2.3 eV on Co: Co1, majority 1.00 × 3, 0.87, 0.76 and minority 1.00, 0.46, 0.30, 0.29, 0.28; Co2, majority 1.00 × 3, 0.96, 0.88 and minority 0.99, 0.43, 0.23, 0.22, 0.21.", "The electrons with a U may settle in several states, and this is the lowest that a search found in this cell.", "The crystal comes out as a metal with its U, which suits insulators: a U favours moments, and an order of charges or orbitals that would open a gap can be missed."]}, "run_times": {"relaxation_and_ground_state": ["The learned potential PET-OMat, first guess at the structure, which DFT may not use (28 atoms): 8 s on 4 vCPUs (Intel Xeon).", "r²SCAN+U single point, 10 runs (28 atoms): from 37 s (16 k-points, spin-polarised, light settings) to 78 s (24 k-points, spin-polarised) on 4 vCPUs (Intel Xeon), summing to 9.3 min.", "r²SCAN+U single point, 22 runs (spin-polarised): from 19 s (28 atoms, 72 k-points, light settings) to 2.8 min (56 atoms, 132 k-points) on 16 vCPUs (Intel Xeon), summing to 19 min.", "r²SCAN+U search for the lowest filling of the orbitals, 2 runs (28 atoms, 8 k-points, spin-polarised, light settings): 48 s to 20 min each on 4 vCPUs (Intel Xeon).", "r²SCAN+U relaxation, 8 runs: from 41 s (28 atoms, 270 k-points, 2 steps) to 2.6 min (56 atoms, 132 k-points, spin-polarised, 5 steps) on 16 vCPUs (Intel Xeon), summing to 13 min.", "r²SCAN+U single point with band energies, 3 runs (28 atoms, 264 k-points, spin-polarised): from 52 s (bands at 7 k-points) to 5.0 min (bands at 120 k-points) on 16 vCPUs (Intel Xeon), summing to 7.5 min.", "Together these used 13 vCPU-hours."]}}